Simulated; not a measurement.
{"formula": "NpSe", "space_group": "Fm-3m", "property": "Mössbauer parameters", "of": {"nucleus": "237Np"}, "method": {"name": "r²SCAN+rVV10", "program": "dft", "known_error": "In our tests its isomer shifts missed 6 measured ones by 6 mm/s on average, of a range of 92."}, "notes": ["The parameters are for atoms at rest. They are calculated with harder PAW data than usual. Velocities are for the γ ray of 59.54 keV. The coupling is eQVzz, for the ground level's tabulated quadrupole moment Q of +3886 mb (Stone, IAEA, INDC(NDS)-0833, 2021).", "The isomer shift is against NpAl₂, from the density at the nucleus by a straight line that is fitted to the measured shifts of 6 sites. So few sites, of which only one is in a metal, make the known error itself unsure. The one of Np(VI) was missed by 16 mm/s when it was left out of the fit. We haven't compared this nucleus's calculated couplings with measured ones.", "Spin–orbit coupling is left out, which can move the gradients at and beside Np. In our tests it moved some heavy elements' by next to nothing, and Bi's in Bi₂Se₃ by over half.", "The gradients are those of the magnetic state, whose order, uneven filling of the orbitals or slight distortion can give a site a gradient or an asymmetry that the structure's symmetry forbids.", "The remaining notes are on the crystal's structure and ground state.", "A partly filled 5f shell has several states in r²SCAN, and a calculation can end in one that is up to 0.1 eV per atom above the lowest, with another gap and another ranking of the magnetic orders. In our tests, r²SCAN's volumes for metals with moments on uranium, plutonium or americium ran from 6% too small to 15% too large.", "The ground state's moments on neptunium are the spins alone, without the orbital moments that spin–orbit coupling brings. The real moments on neptunium, and their order, may be quite different, and in many such metals they vanish.", "DFT can miss strong correlation in the 5f bands of neptunium, so the real states at the Fermi level may be quite different.", "r²SCAN+rVV10 can give a metal moments that are too large, or that the real one lacks, and can choose the wrong order."], "caution": "The crystal's structure or ground state is in some doubt; see the notes after the results.", "structure": {"cell": {"a": 5.883}, "sites": [["Np", "4a", 0, 0, 0], ["Se", "4b", 0.5, 0.5, 0.5]], "relaxed_in": "r²SCAN+rVV10", "starting_structure": "a calculated one from the Materials Project"}, "values": {"sites": {"Np": {"isomer_shift_mm_per_s": 30, "quadrupole_coupling_mm_per_s": null}}}, "ground_state": {"method": "r²SCAN+rVV10", "program": "dft", "energy_above_hull_meV_per_atom": 39, "magnetic_order": "ferromagnetic", "kind_of_order_is_decided_in_this_method": false}, "notes_on_the_results": {"notes": ["At Np the calculation gives a quadrupole coupling eQVzz of −1.19 mm/s, from Vzz = −0.61 along ⟨111⟩ and η = 0, with Vzz in 10²¹ V/m².", "No quadrupole coupling is given as a value, since the f shell may be partly filled, and this calculation can't be relied on for which of its orbitals are filled.", "No hyperfine field is given, since at Np it usually comes mostly from the 5f electrons' orbital moment, which needs spin–orbit coupling.", "The structure's symmetry would allow no gradient at Np, but the calculated crystal lies slightly off that symmetry, by too little to be shown.", "The remaining notes are on the crystal's structure and ground state.", "The crystal lies 39 meV per atom above another structure of this formula, one from the Materials Project in space group Fm-3m, which starts out like this one and relaxes to a lower minimum.", "The magnetic order is undecided, since the states that were compared may fill their orbitals differently.", "An earlier run with moments ended about 41 meV per atom below the ground state that is given, in a state of the electrons that the final runs didn't find again. So the crystal's energy is probably too high by about that, and the differences between its magnetic orders are in doubt.", "A distortion to a lower symmetry strains the crystal by up to 0.6%, which is averaged out in the structure that is given."]}, "run_times": {"this_property": ["r²SCAN+rVV10 single point with electric field gradients, 2 runs (2 atoms, spin-polarised, 800 eV cutoff): 99 s (20×20×20 k-mesh) and 2.9 min (27×27×27 k-mesh) on 16 vCPUs (AMD EPYC)."]}}